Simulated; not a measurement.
{"material": "monolayer MoSi₂N₄ on Pd(110)", "family": "contacts to monolayer semiconductors", "design": {"channel": "MoSi2N4", "contact": "Pd", "face": "(110)"}, "system": "monolayer MoSi₂N₄ on Pd(110)", "channel": "MoSi₂N₄", "contact": "Pd", "contact_structure": "fcc", "contact_face": "(110)", "method": "One unstrained sheet on a slab of the contact, relaxed in r²SCAN+rVV10 by our DFT code, with 0.1 eV of Gaussian smearing, from a structure that the learned potential PET-MAD had chosen and relaxed. The Fermi level and the electrostatic potential are from r²SCAN+rVV10 single points in our DFT code. The work of separation is from r²SCAN+rVV10 single points on the whole and its two parts, in our DFT code. The free sheet's HSE06 band edges, from our DFT code, with corrections for spin–orbit coupling and the k-mesh from r²SCAN+rVV10 in VASP 6.6.1 (our patched build), are placed by the electrostatic potential at the sheet's innermost atoms. The values are the cells' weighted mean. The sheet can shift the work function even of this contact's underside, so that is taken from a single point on each bare slab, with the contact's atoms left in place, in r²SCAN+rVV10 in our DFT code. The change in the vacuum level is counted from that bare underside too, so it includes any change that the sheet makes by moving the contact's top atoms.", "check_against_measurements": {"summary": "Against published spectra of 18 monolayers on clean conductors (such as those of Bruix et al.), hole barriers were 0.20 eV off (root mean square, and 0.64 at worst), and the change from one channel to another 0.13 eV off, while three monolayer transistors' electron barriers (Xing et al. and Liu et al.) were 0.16 to 0.63 eV under the calculated ones. The change from one contact to another is much less sure: in those spectra it was 0.23 eV off, no better than predicting no change (0.20), and in devices, mostly of thicker flakes that were calculated as one sheet, it was 0.34 eV off against 0.42, a gain that rests on one laboratory's series, with only 5 of 14 large calculated changes measured at half their size or more. One more measured contact gave no result, as its relaxation didn't settle. A later comparison, with one spectrum each of MoSSe, WSSe, PtTe₂, phosphorene, arsenene and PbI₂ (such as that of Sakano et al.), was worse: their hole barriers were 0.38 eV off (0.73 for phosphorene), and a change of channel 0.41 eV, against 0.73 for predicting none. Beyond those, only the dichalcogenides of Mo and W, PtSe₂, InSe and GaSe were compared. The other properties, the metallic compounds and most of the other contacts weren't.", "properties": {"electron barrier": {"bar": "missed, with an error of 0.23 eV in a change of contact in spectra, against 0.20 for predicting no change, though it met the bar in devices and, over all the spectra, for a change of channel", "least_change_taken_as_resolved": "0.45 eV"}, "hole barrier": {"bar": "missed, with an error of 0.23 eV in a change of contact in spectra, against 0.20 for predicting no change, though it met the bar in devices and, over all the spectra, for a change of channel", "least_change_taken_as_resolved": "0.45 eV"}}, "failed": {"a barrier's change between two contacts, against spectra": "an error in a change of 0.23 eV, against a bar of 0.40 and 0.20 for predicting no change, though it beat that against devices"}}, "limits": "This is an ideal, clean and static contact to an undoped sheet, unlike a metal that is evaporated straight onto one. The free sheet's edges are moved rigidly, which leaves out the contact's screening of the gap and the mixing of their states. Barriers read from transistors can be far lower. Only pure Fe, Co and Ni have spin, and no charge density wave is looked for, though a contact's free top layer can relax into one. A thin slab's work function and the change in its vacuum level swing with its thickness, and the sheet can settle differently on each slab. Here the two slabs' changes are 0.14 eV apart (2.8% of the work function).", "definitions": "The electron barrier is the sheet's conduction edge less the Fermi level, and the hole barrier the Fermi level less its valence edge. The spacing is between the two facing planes of atoms. Each element of the sheet's lower face counts as a plane of its own, and the spacing is to the mean height of whichever lies lower. The work of separation parts the two without letting either relax.", "free_sheet": {"structure": "MoSi₂N₄ type (α₁)", "lattice_A": [2.889, 2.889], "ionisation_energy_eV": 5.873, "electron_affinity_eV": 3.496}, "values": {"electron_barrier_eV": 0.45, "hole_barrier_eV": 1.927, "work_function_of_slab_underside_eV": 4.976, "vacuum_level_change_on_adding_sheet_eV": -1.035, "rigid_work_of_separation_J_per_m2": 0.748, "spacing_between_outer_planes_A": 2.352}, "cells": [{"contact_thickness": "6 planes", "contact_strains": [-0.0173, -0.0371], "area_A2": 101.21, "weight": 0.5, "values": {"electron_barrier_eV": 0.398, "hole_barrier_eV": 1.979, "work_function_of_slab_underside_eV": 4.995, "vacuum_level_change_on_adding_sheet_eV": -1.106, "rigid_work_of_separation_J_per_m2": 0.771, "spacing_between_outer_planes_A": 2.323}, "largest_force_eV_per_A": 0.016, "structure_from_learned_potential": {"cell_A": [[-1.445, 7.507, 0.0], [-13.002, -2.502, 0.0], [0.0, 0.0, 30.444]], "symbols": ["Mo", "N", "Si", "N", "N", "Si", "N", "Mo", "N", "Si", "N", "N", "Si", "N", "Mo", "N", "Si", "N", "N", "Si", "N", "Mo", "N", "Si", "N", "N", "Si", "N", "Mo", "N", "Si", "N", "N", "Si", "N", "Mo", "N", "Si", "N", "N", "Si", "N", "Mo", "N", "Si", "N", "N", "Si", "N", "Mo", "N", "Si", "N", "N", "Si", "N", "Mo", "N", "Si", "N", "N", "Si", "N", "Mo", "N", "Si", "N", "N", "Si", "N", "Mo", "N", "Si", "N", "N", "Si", "N", "Mo", "N", "Si", "N", "N", "Si", "N", "Mo", "N", "Si", "N", "N", "Si", "N", "Mo", "N", "Si", "N", "N", "Si", "N", "Pd", "Pd", "Pd", "Pd", "Pd", "Pd", "Pd", "Pd", "Pd", "Pd", "Pd", "Pd", "Pd", "Pd", "Pd", "Pd", "Pd", "Pd", "Pd", "Pd", "Pd", "Pd", "Pd", "Pd", "Pd", "Pd", "Pd", "Pd", "Pd", "Pd", "Pd", "Pd", "Pd", "Pd", "Pd", "Pd", "Pd", "Pd", "Pd", "Pd", "Pd", "Pd", "Pd", "Pd", "Pd", "Pd", "Pd", "Pd", "Pd", "Pd", "Pd", "Pd", "Pd", "Pd", "Pd", "Pd", "Pd", "Pd", "Pd", "Pd"], "positions_A": [[-18.011, 3.994, 19.946], [-18.012, 5.663, 21.201], [-18.01, 5.662, 22.937], [-16.565, 4.828, 23.442], [-18.017, 5.664, 18.669], [-18.02, 5.663, 16.952], [-16.582, 4.821, 16.435], [-19.455, 6.494, 19.943], [-19.455, 8.164, 21.203], [-19.455, 8.163, 22.939], [-18.009, 7.33, 23.443], [-19.452, 8.156, 18.681], [-19.44, 8.171, 16.962], [-17.996, 7.335, 16.439], [-15.12, 3.995, 19.945], [-15.122, 5.663, 21.199], [-15.121, 5.662, 22.936], [-13.676, 4.828, 23.44], [-15.131, 5.66, 18.667], [-15.132, 5.67, 16.945], [-13.692, 4.821, 16.435], [-16.567, 6.495, 19.94], [-16.566, 8.164, 21.203], [-16.565, 8.163, 22.939], [-15.12, 7.33, 23.442], [-16.568, 8.162, 18.683], [-16.556, 8.172, 16.965], [-15.115, 7.342, 16.453], [-18.009, 8.998, 19.946], [-18.01, 10.667, 21.205], [-18.01, 10.666, 22.94], [-16.564, 9.832, 23.443], [-18.007, 10.675, 18.69], [-18.011, 10.659, 16.975], [-16.564, 9.838, 16.475], [-12.229, 3.993, 19.941], [-12.233, 5.661, 21.198], [-12.232, 5.661, 22.934], [-10.787, 4.827, 23.439], [-12.24, 5.656, 18.668], [-12.237, 5.664, 16.942], [-10.791, 4.821, 16.448], [-13.678, 6.493, 19.938], [-13.676, 8.163, 21.201], [-13.676, 8.163, 22.937], [-12.231, 7.329, 23.44], [-13.678, 8.167, 18.684], [-13.67, 8.166, 16.968], [-12.23, 7.334, 16.462], [-15.12, 8.998, 19.945], [-15.12, 10.667, 21.202], [-15.12, 10.666, 22.937], [-13.675, 9.832, 23.44], [-15.114, 10.671, 18.682], [-15.123, 10.662, 16.967], [-13.67, 9.834, 16.452], [-9.339, 3.992, 19.94], [-9.344, 5.66, 21.2], [-9.343, 5.66, 22.936], [-7.898, 4.827, 23.442], [-9.348, 5.66, 18.677], [-9.34, 5.653, 16.954], [-7.892, 4.822, 16.476], [-10.789, 6.492, 19.938], [-10.787, 8.162, 21.2], [-10.787, 8.162, 22.936], [-9.342, 7.329, 23.441], [-10.783, 8.167, 18.678], [-10.785, 8.155, 16.961], [-9.343, 7.322, 16.443], [-12.229, 8.996, 19.943], [-12.23, 10.666, 21.199], [-12.231, 10.665, 22.935], [-10.786, 9.831, 23.44], [-12.223, 10.664, 18.675], [-12.226, 10.664, 16.958], [-10.77, 9.828, 16.439], [-6.45, 3.992, 19.943], [-6.454, 5.661, 21.204], [-6.453, 5.661, 22.939], [-5.008, 4.827, 23.444], [-6.453, 5.668, 18.687], [-6.45, 5.651, 16.97], [-5.003, 4.829, 16.487], [-7.899, 6.494, 19.942], [-7.899, 8.163, 21.201], [-7.898, 8.163, 22.937], [-6.452, 7.33, 23.442], [-7.897, 8.166, 18.671], [-7.902, 8.156, 16.954], [-6.46, 7.32, 16.433], [-9.341, 8.995, 19.943], [-9.341, 10.665, 21.201], [-9.342, 10.665, 22.937], [-7.897, 9.831, 23.442], [-9.335, 10.657, 18.678], [-9.328, 10.668, 16.959], [-7.878, 9.829, 16.436], [-0.775, 3.693, 14.098], [0.088, -0.013, 14.125], [-3.382, 3.186, 14.121], [-2.526, -0.482, 14.12], [-6.012, 2.728, 14.123], [-5.152, -0.944, 14.125], [-8.626, 2.265, 14.114], [-7.757, -1.447, 14.109], [-11.204, 1.74, 14.092], [-10.329, -1.998, 14.11], [-12.789, 3.365, 12.69], [-12.058, -0.393, 12.694], [-2.387, 5.354, 12.71], [-1.654, 1.611, 12.686], [-4.988, 4.876, 12.72], [-4.266, 1.125, 12.682], [-7.589, 4.404, 12.711], [-6.876, 0.636, 12.689], [-10.188, 3.896, 12.69], [-9.473, 0.13, 12.697], [-10.401, -2.002, 11.286], [-11.124, 1.752, 11.286], [0.0, 0.0, 11.286], [-0.722, 3.753, 11.286], [-2.6, -0.5, 11.286], [-3.323, 3.253, 11.286], [-5.201, -1.001, 11.286], [-5.923, 2.752, 11.286], [-7.801, -1.501, 11.286], [-8.523, 2.252, 11.286], [-9.462, 0.125, 9.821], [-10.185, 3.878, 9.821], [-12.063, -0.375, 9.821], [-12.785, 3.378, 9.821], [-1.661, 1.626, 9.821], [-2.384, 5.38, 9.821], [-4.262, 1.126, 9.821], [-4.984, 4.879, 9.821], [-6.862, 0.626, 9.821], [-7.584, 4.379, 9.821], [-8.523, 2.252, 8.364], [-9.246, 6.005, 8.364], [-11.124, 1.752, 8.364], [-11.846, 5.505, 8.364], [-0.722, 3.753, 8.364], [-1.445, 7.507, 8.364], [-3.323, 3.253, 8.364], [-4.045, 7.006, 8.364], [-5.923, 2.752, 8.364], [-6.645, 6.506, 8.364], [-7.584, 4.379, 7.0], [-6.862, 0.626, 7.0], [-10.185, 3.878, 7.0], [-9.462, 0.125, 7.0], [-12.785, 3.378, 7.0], [-12.063, -0.375, 7.0], [-2.384, 5.38, 7.0], [-1.661, 1.626, 7.0], [-4.984, 4.879, 7.0], [-4.262, 1.126, 7.0]]}, "structure_after_dft": {"cell_A": [[-1.445, 7.507, 0.0], [-13.002, -2.502, 0.0], [0.0, 0.0, 30.444]], "symbols": ["Mo", "N", "Si", "N", "N", "Si", "N", "Mo", "N", "Si", "N", "N", "Si", "N", "Mo", "N", "Si", "N", "N", "Si", "N", "Mo", "N", "Si", "N", "N", "Si", "N", "Mo", "N", "Si", "N", "N", "Si", "N", "Mo", "N", "Si", "N", "N", "Si", "N", "Mo", "N", "Si", "N", "N", "Si", "N", "Mo", "N", "Si", "N", "N", "Si", "N", "Mo", "N", "Si", "N", "N", "Si", "N", "Mo", "N", "Si", "N", "N", "Si", "N", "Mo", "N", "Si", "N", "N", "Si", "N", "Mo", "N", "Si", "N", "N", "Si", "N", "Mo", "N", "Si", "N", "N", "Si", "N", "Mo", "N", "Si", "N", "N", "Si", "N", "Pd", "Pd", "Pd", "Pd", "Pd", "Pd", "Pd", "Pd", "Pd", "Pd", "Pd", "Pd", "Pd", "Pd", "Pd", "Pd", "Pd", "Pd", "Pd", "Pd", "Pd", "Pd", "Pd", "Pd", "Pd", "Pd", "Pd", "Pd", "Pd", "Pd", "Pd", "Pd", "Pd", "Pd", "Pd", "Pd", "Pd", "Pd", "Pd", "Pd", "Pd", "Pd", "Pd", "Pd", "Pd", "Pd", "Pd", "Pd", "Pd", "Pd", "Pd", "Pd", "Pd", "Pd", "Pd", "Pd", "Pd", "Pd", "Pd", "Pd"], "positions_A": [[-18.021, 3.983, 19.919], [-18.02, 5.652, 21.162], [-18.019, 5.65, 22.897], [-16.574, 4.817, 23.393], [-18.025, 5.651, 18.664], [-18.033, 5.655, 16.935], [-16.599, 4.811, 16.437], [-19.464, 6.484, 19.919], [-19.464, 8.153, 21.163], [-19.464, 8.152, 22.898], [-18.02, 7.318, 23.394], [-19.461, 8.147, 18.671], [-19.452, 8.16, 16.935], [-18.007, 7.323, 16.443], [-15.13, 3.984, 19.919], [-15.131, 5.652, 21.159], [-15.13, 5.651, 22.894], [-13.685, 4.817, 23.39], [-15.139, 5.647, 18.657], [-15.143, 5.657, 16.917], [-13.706, 4.804, 16.44], [-16.576, 6.484, 19.914], [-16.575, 8.152, 21.163], [-16.575, 8.152, 22.898], [-15.13, 7.318, 23.393], [-16.576, 8.152, 18.676], [-16.565, 8.161, 16.942], [-15.124, 7.331, 16.46], [-18.019, 8.987, 19.919], [-18.02, 10.656, 21.164], [-18.02, 10.655, 22.898], [-16.574, 9.821, 23.394], [-18.018, 10.662, 18.68], [-18.021, 10.65, 16.95], [-16.574, 9.828, 16.478], [-12.238, 3.983, 19.914], [-12.242, 5.65, 21.155], [-12.241, 5.65, 22.891], [-10.797, 4.816, 23.389], [-12.248, 5.644, 18.652], [-12.245, 5.65, 16.902], [-10.8, 4.8, 16.455], [-13.687, 6.482, 19.909], [-13.685, 8.149, 21.162], [-13.685, 8.151, 22.897], [-12.241, 7.317, 23.392], [-13.686, 8.156, 18.679], [-13.68, 8.153, 16.95], [-12.239, 7.331, 16.47], [-15.13, 8.987, 19.921], [-15.128, 10.657, 21.162], [-15.13, 10.655, 22.897], [-13.685, 9.82, 23.392], [-15.126, 10.657, 18.677], [-15.132, 10.65, 16.951], [-13.682, 9.821, 16.46], [-9.348, 3.981, 19.913], [-9.353, 5.649, 21.156], [-9.352, 5.649, 22.892], [-7.908, 4.816, 23.391], [-9.354, 5.648, 18.66], [-9.348, 5.641, 16.912], [-7.898, 4.805, 16.477], [-10.798, 6.48, 19.908], [-10.796, 8.148, 21.162], [-10.796, 8.151, 22.896], [-9.351, 7.316, 23.392], [-10.793, 8.156, 18.676], [-10.796, 8.147, 16.948], [-9.354, 7.322, 16.454], [-12.24, 8.985, 19.921], [-12.238, 10.656, 21.16], [-12.24, 10.654, 22.895], [-10.796, 9.819, 23.391], [-12.234, 10.648, 18.671], [-12.237, 10.651, 16.943], [-10.785, 9.815, 16.444], [-6.46, 3.982, 19.915], [-6.464, 5.65, 21.161], [-6.463, 5.65, 22.896], [-5.018, 4.816, 23.394], [-6.462, 5.655, 18.672], [-6.459, 5.64, 16.934], [-5.01, 4.818, 16.483], [-7.909, 6.482, 19.913], [-7.906, 8.15, 21.162], [-7.907, 8.151, 22.897], [-6.462, 7.318, 23.393], [-7.905, 8.154, 18.671], [-7.915, 8.149, 16.944], [-6.475, 7.316, 16.436], [-9.35, 8.985, 19.921], [-9.35, 10.655, 21.161], [-9.351, 10.654, 22.896], [-7.907, 9.82, 23.393], [-9.346, 10.645, 18.67], [-9.341, 10.655, 16.937], [-7.891, 9.816, 16.441], [-0.758, 3.715, 14.083], [0.038, 0.011, 14.167], [-3.354, 3.2, 14.119], [-2.565, -0.484, 14.144], [-5.973, 2.731, 14.141], [-5.171, -0.978, 14.148], [-8.594, 2.268, 14.135], [-7.774, -1.48, 14.142], [-11.186, 1.762, 14.088], [-10.367, -1.996, 14.155], [-12.796, 3.387, 12.743], [-12.052, -0.396, 12.749], [-2.391, 5.371, 12.761], [-1.652, 1.605, 12.735], [-4.988, 4.876, 12.77], [-4.27, 1.12, 12.731], [-7.588, 4.396, 12.764], [-6.879, 0.632, 12.745], [-10.19, 3.9, 12.743], [-9.469, 0.125, 12.754], [-10.401, -2.002, 11.333], [-11.124, 1.752, 11.333], [0.0, 0.0, 11.333], [-0.722, 3.753, 11.333], [-2.6, -0.5, 11.333], [-3.323, 3.253, 11.333], [-5.201, -1.001, 11.333], [-5.923, 2.752, 11.333], [-7.801, -1.501, 11.333], [-8.523, 2.252, 11.333], [-9.462, 0.125, 9.908], [-10.185, 3.878, 9.908], [-12.063, -0.375, 9.908], [-12.785, 3.378, 9.908], [-1.661, 1.626, 9.908], [-2.384, 5.38, 9.908], [-4.262, 1.126, 9.908], [-4.984, 4.879, 9.908], [-6.862, 0.626, 9.908], [-7.584, 4.379, 9.908], [-8.523, 2.252, 8.46], [-9.246, 6.005, 8.46], [-11.124, 1.752, 8.46], [-11.846, 5.505, 8.46], [-0.722, 3.753, 8.46], [-1.445, 7.507, 8.46], [-3.323, 3.253, 8.46], [-4.045, 7.006, 8.46], [-5.923, 2.752, 8.46], [-6.645, 6.506, 8.46], [-7.584, 4.379, 7.132], [-6.862, 0.626, 7.132], [-10.185, 3.878, 7.132], [-9.462, 0.125, 7.132], [-12.785, 3.378, 7.132], [-12.063, -0.375, 7.132], [-2.384, 5.38, 7.132], [-1.661, 1.626, 7.132], [-4.984, 4.879, 7.132], [-4.262, 1.126, 7.132]]}}, {"contact_thickness": "7 planes", "contact_strains": [-0.0173, -0.0371], "area_A2": 101.21, "weight": 0.5, "values": {"electron_barrier_eV": 0.502, "hole_barrier_eV": 1.875, "work_function_of_slab_underside_eV": 4.957, "vacuum_level_change_on_adding_sheet_eV": -0.964, "rigid_work_of_separation_J_per_m2": 0.726, "spacing_between_outer_planes_A": 2.381}, "largest_force_eV_per_A": 0.01, "structure_from_learned_potential": {"cell_A": [[-1.445, 7.507, 0.0], [-13.002, -2.502, 0.0], [0.0, 0.0, 31.883]], "symbols": ["Mo", "N", "Si", "N", "N", "Si", "N", "Mo", "N", "Si", "N", "N", "Si", "N", "Mo", "N", "Si", "N", "N", "Si", "N", "Mo", "N", "Si", "N", "N", "Si", "N", "Mo", "N", "Si", "N", "N", "Si", "N", "Mo", "N", "Si", "N", "N", "Si", "N", "Mo", "N", "Si", "N", "N", "Si", "N", "Mo", "N", "Si", "N", "N", "Si", "N", "Mo", "N", "Si", "N", "N", "Si", "N", "Mo", "N", "Si", "N", "N", "Si", "N", "Mo", "N", "Si", "N", "N", "Si", "N", "Mo", "N", "Si", "N", "N", "Si", "N", "Mo", "N", "Si", "N", "N", "Si", "N", "Mo", "N", "Si", "N", "N", "Si", "N", "Pd", "Pd", "Pd", "Pd", "Pd", "Pd", "Pd", "Pd", "Pd", "Pd", "Pd", "Pd", "Pd", "Pd", "Pd", "Pd", "Pd", "Pd", "Pd", "Pd", "Pd", "Pd", "Pd", "Pd", "Pd", "Pd", "Pd", "Pd", "Pd", "Pd", "Pd", "Pd", "Pd", "Pd", "Pd", "Pd", "Pd", "Pd", "Pd", "Pd", "Pd", "Pd", "Pd", "Pd", "Pd", "Pd", "Pd", "Pd", "Pd", "Pd", "Pd", "Pd", "Pd", "Pd", "Pd", "Pd", "Pd", "Pd", "Pd", "Pd", "Pd", "Pd", "Pd", "Pd", "Pd", "Pd", "Pd", "Pd", "Pd", "Pd"], "positions_A": [[-18.02, 3.998, 21.386], [-18.021, 5.667, 22.64], [-18.019, 5.665, 24.376], [-16.574, 4.832, 24.881], [-18.026, 5.667, 20.108], [-18.029, 5.666, 18.392], [-16.591, 4.824, 17.874], [-19.464, 6.498, 21.382], [-19.464, 8.167, 22.643], [-19.463, 8.167, 24.378], [-18.018, 7.334, 24.882], [-19.462, 8.16, 20.12], [-19.45, 8.174, 18.4], [-18.006, 7.338, 17.878], [-15.13, 3.999, 21.384], [-15.132, 5.667, 22.638], [-15.13, 5.665, 24.374], [-13.685, 4.832, 24.878], [-15.14, 5.664, 20.106], [-15.141, 5.673, 18.383], [-13.701, 4.824, 17.874], [-16.576, 6.499, 21.379], [-16.575, 8.167, 22.642], [-16.574, 8.167, 24.378], [-15.129, 7.333, 24.88], [-16.577, 8.166, 20.121], [-16.565, 8.175, 18.403], [-15.124, 7.344, 17.891], [-18.018, 9.001, 21.384], [-18.019, 10.671, 22.644], [-18.018, 10.669, 24.379], [-16.573, 9.836, 24.882], [-18.017, 10.678, 20.129], [-18.021, 10.662, 18.414], [-16.574, 9.841, 17.913], [-12.238, 3.997, 21.38], [-12.243, 5.664, 22.637], [-12.241, 5.665, 24.373], [-10.796, 4.831, 24.878], [-12.249, 5.659, 20.108], [-12.246, 5.667, 18.381], [-10.801, 4.824, 17.887], [-13.687, 6.497, 21.376], [-13.686, 8.166, 22.64], [-13.684, 8.166, 24.376], [-12.24, 7.332, 24.879], [-13.687, 8.17, 20.123], [-13.68, 8.169, 18.407], [-12.24, 7.338, 17.901], [-15.129, 9.001, 21.383], [-15.129, 10.671, 22.641], [-15.129, 10.669, 24.376], [-13.684, 9.835, 24.879], [-15.124, 10.674, 20.121], [-15.132, 10.665, 18.406], [-13.68, 9.837, 17.891], [-9.348, 3.995, 21.38], [-9.354, 5.663, 22.64], [-9.352, 5.664, 24.376], [-7.907, 4.831, 24.882], [-9.357, 5.664, 20.116], [-9.35, 5.656, 18.393], [-7.902, 4.825, 17.915], [-10.798, 6.496, 21.377], [-10.797, 8.165, 22.64], [-10.796, 8.166, 24.375], [-9.35, 7.333, 24.88], [-10.792, 8.17, 20.117], [-10.794, 8.159, 18.399], [-9.352, 7.325, 17.883], [-12.239, 9.0, 21.382], [-12.239, 10.669, 22.639], [-12.24, 10.668, 24.374], [-10.795, 9.835, 24.88], [-12.233, 10.667, 20.114], [-12.236, 10.667, 18.397], [-10.78, 9.831, 17.878], [-6.46, 3.995, 21.383], [-6.464, 5.665, 22.644], [-6.462, 5.664, 24.379], [-5.016, 4.831, 24.883], [-6.463, 5.671, 20.127], [-6.46, 5.654, 18.408], [-5.013, 4.832, 17.926], [-7.908, 6.497, 21.382], [-7.908, 8.167, 22.64], [-7.906, 8.166, 24.376], [-6.461, 7.334, 24.882], [-7.907, 8.169, 20.111], [-7.911, 8.159, 18.393], [-6.47, 7.323, 17.872], [-9.35, 8.999, 21.382], [-9.35, 10.669, 22.64], [-9.351, 10.668, 24.376], [-7.906, 9.835, 24.882], [-9.345, 10.661, 20.117], [-9.338, 10.67, 18.398], [-7.888, 9.832, 17.876], [-0.769, 3.697, 15.527], [0.082, -0.013, 15.556], [-3.378, 3.193, 15.551], [-2.531, -0.485, 15.552], [-6.008, 2.733, 15.556], [-5.156, -0.95, 15.557], [-8.619, 2.265, 15.542], [-7.76, -1.452, 15.54], [-11.197, 1.739, 15.52], [-10.334, -1.998, 15.541], [-12.788, 3.366, 14.128], [-12.057, -0.394, 14.131], [-2.387, 5.356, 14.146], [-1.655, 1.611, 14.125], [-4.988, 4.877, 14.155], [-4.266, 1.125, 14.123], [-7.589, 4.404, 14.146], [-6.875, 0.636, 14.128], [-10.188, 3.896, 14.127], [-9.471, 0.129, 14.134], [-10.401, -2.002, 12.713], [-11.124, 1.752, 12.713], [0.0, 0.0, 12.713], [-0.722, 3.753, 12.713], [-2.6, -0.5, 12.713], [-3.323, 3.253, 12.713], [-5.201, -1.001, 12.713], [-5.923, 2.752, 12.713], [-7.801, -1.501, 12.713], [-8.523, 2.252, 12.713], [-9.462, 0.125, 11.267], [-10.185, 3.878, 11.267], [-12.063, -0.375, 11.267], [-12.785, 3.378, 11.267], [-1.661, 1.626, 11.267], [-2.384, 5.38, 11.267], [-4.262, 1.126, 11.267], [-4.984, 4.879, 11.267], [-6.862, 0.626, 11.267], [-7.584, 4.379, 11.267], [-8.523, 2.252, 9.828], [-9.246, 6.005, 9.828], [-11.124, 1.752, 9.828], [-11.846, 5.505, 9.828], [-0.722, 3.753, 9.828], [-1.445, 7.507, 9.828], [-3.323, 3.253, 9.828], [-4.045, 7.006, 9.828], [-5.923, 2.752, 9.828], [-6.645, 6.506, 9.828], [-7.584, 4.379, 8.363], [-6.862, 0.626, 8.363], [-10.185, 3.878, 8.363], [-9.462, 0.125, 8.363], [-12.785, 3.378, 8.363], [-12.063, -0.375, 8.363], [-2.384, 5.38, 8.363], [-1.661, 1.626, 8.363], [-4.984, 4.879, 8.363], [-4.262, 1.126, 8.363], [-6.645, 6.506, 7.0], [-5.923, 2.752, 7.0], [-9.246, 6.005, 7.0], [-8.523, 2.252, 7.0], [-11.846, 5.505, 7.0], [-11.124, 1.752, 7.0], [-14.446, 5.004, 7.0], [-13.724, 1.251, 7.0], [-4.045, 7.006, 7.0], [-3.323, 3.253, 7.0]]}, "structure_after_dft": {"cell_A": [[-1.445, 7.507, 0.0], [-13.002, -2.502, 0.0], [0.0, 0.0, 31.883]], "symbols": ["Mo", "N", "Si", "N", "N", "Si", "N", "Mo", "N", "Si", "N", "N", "Si", "N", "Mo", "N", "Si", "N", "N", "Si", "N", "Mo", "N", "Si", "N", "N", "Si", "N", "Mo", "N", "Si", "N", "N", "Si", "N", "Mo", "N", "Si", "N", "N", "Si", "N", "Mo", "N", "Si", "N", "N", "Si", "N", "Mo", "N", "Si", "N", "N", "Si", "N", "Mo", "N", "Si", "N", "N", "Si", "N", "Mo", "N", "Si", "N", "N", "Si", "N", "Mo", "N", "Si", "N", "N", "Si", "N", "Mo", "N", "Si", "N", "N", "Si", "N", "Mo", "N", "Si", "N", "N", "Si", "N", "Mo", "N", "Si", "N", "N", "Si", "N", "Pd", "Pd", "Pd", "Pd", "Pd", "Pd", "Pd", "Pd", "Pd", "Pd", "Pd", "Pd", "Pd", "Pd", "Pd", "Pd", "Pd", "Pd", "Pd", "Pd", "Pd", "Pd", "Pd", "Pd", "Pd", "Pd", "Pd", "Pd", "Pd", "Pd", "Pd", "Pd", "Pd", "Pd", "Pd", "Pd", "Pd", "Pd", "Pd", "Pd", "Pd", "Pd", "Pd", "Pd", "Pd", "Pd", "Pd", "Pd", "Pd", "Pd", "Pd", "Pd", "Pd", "Pd", "Pd", "Pd", "Pd", "Pd", "Pd", "Pd", "Pd", "Pd", "Pd", "Pd", "Pd", "Pd", "Pd", "Pd", "Pd", "Pd"], "positions_A": [[-18.031, 3.986, 21.381], [-18.029, 5.654, 22.624], [-18.029, 5.654, 24.359], [-16.584, 4.82, 24.855], [-18.034, 5.654, 20.128], [-18.042, 5.658, 18.399], [-16.605, 4.816, 17.897], [-19.474, 6.488, 21.381], [-19.473, 8.156, 22.625], [-19.474, 8.156, 24.36], [-18.029, 7.322, 24.856], [-19.471, 8.151, 20.133], [-19.463, 8.162, 18.398], [-18.018, 7.325, 17.905], [-15.14, 3.987, 21.381], [-15.14, 5.655, 22.621], [-15.14, 5.654, 24.357], [-13.695, 4.82, 24.853], [-15.148, 5.65, 20.121], [-15.151, 5.659, 18.383], [-13.714, 4.81, 17.901], [-16.586, 6.488, 21.377], [-16.585, 8.155, 22.625], [-16.584, 8.156, 24.36], [-15.14, 7.321, 24.855], [-16.585, 8.155, 20.136], [-16.576, 8.163, 18.403], [-15.134, 7.332, 17.919], [-18.029, 8.99, 21.381], [-18.03, 10.659, 22.626], [-18.029, 10.658, 24.36], [-16.584, 9.824, 24.856], [-18.028, 10.664, 20.141], [-18.031, 10.653, 18.41], [-16.583, 9.83, 17.936], [-12.249, 3.986, 21.377], [-12.251, 5.653, 22.618], [-12.251, 5.653, 24.354], [-10.806, 4.819, 24.852], [-12.257, 5.648, 20.117], [-12.254, 5.654, 18.369], [-10.809, 4.805, 17.917], [-13.697, 6.485, 21.372], [-13.695, 8.152, 22.624], [-13.695, 8.155, 24.359], [-12.25, 7.32, 24.854], [-13.696, 8.158, 20.14], [-13.69, 8.157, 18.409], [-12.248, 7.332, 17.926], [-15.14, 8.99, 21.383], [-15.138, 10.66, 22.625], [-15.139, 10.658, 24.359], [-13.694, 9.823, 24.854], [-15.137, 10.66, 20.14], [-15.142, 10.655, 18.412], [-13.693, 9.826, 17.923], [-9.358, 3.985, 21.376], [-9.363, 5.652, 22.619], [-9.362, 5.653, 24.355], [-7.917, 4.819, 24.853], [-9.364, 5.652, 20.123], [-9.358, 5.646, 18.377], [-7.909, 4.81, 17.934], [-10.808, 6.484, 21.371], [-10.806, 8.152, 22.624], [-10.806, 8.154, 24.358], [-9.361, 7.32, 24.854], [-10.804, 8.158, 20.138], [-10.805, 8.151, 18.409], [-9.363, 7.325, 17.914], [-12.25, 8.988, 21.383], [-12.248, 10.659, 22.623], [-12.25, 10.657, 24.357], [-10.806, 9.823, 24.854], [-12.245, 10.652, 20.135], [-12.248, 10.655, 18.406], [-10.796, 9.82, 17.908], [-6.47, 3.985, 21.378], [-6.474, 5.653, 22.623], [-6.472, 5.653, 24.358], [-5.028, 4.819, 24.856], [-6.471, 5.658, 20.134], [-6.47, 5.645, 18.396], [-5.021, 4.821, 17.94], [-7.918, 6.486, 21.376], [-7.916, 8.154, 22.624], [-7.916, 8.155, 24.359], [-6.472, 7.321, 24.855], [-7.915, 8.157, 20.133], [-7.923, 8.153, 18.406], [-6.483, 7.321, 17.898], [-9.36, 8.988, 21.382], [-9.359, 10.658, 22.623], [-9.361, 10.657, 24.358], [-7.917, 9.823, 24.855], [-9.356, 10.649, 20.133], [-9.353, 10.658, 18.4], [-7.903, 9.82, 17.903], [-0.753, 3.718, 15.49], [0.028, 0.011, 15.563], [-3.353, 3.213, 15.525], [-2.567, -0.493, 15.553], [-5.969, 2.743, 15.545], [-5.169, -0.987, 15.556], [-8.581, 2.266, 15.529], [-7.775, -1.484, 15.545], [-11.172, 1.752, 15.488], [-10.377, -1.989, 15.551], [-12.793, 3.385, 14.146], [-12.054, -0.394, 14.144], [-2.388, 5.37, 14.156], [-1.655, 1.607, 14.136], [-4.988, 4.878, 14.162], [-4.269, 1.12, 14.137], [-7.589, 4.398, 14.158], [-6.874, 0.629, 14.147], [-10.191, 3.901, 14.145], [-9.466, 0.122, 14.15], [-10.401, -2.002, 12.722], [-11.124, 1.752, 12.722], [0.0, 0.0, 12.722], [-0.722, 3.753, 12.722], [-2.6, -0.5, 12.722], [-3.323, 3.253, 12.722], [-5.201, -1.001, 12.722], [-5.923, 2.752, 12.722], [-7.801, -1.501, 12.722], [-8.523, 2.252, 12.722], [-9.462, 0.125, 11.293], [-10.185, 3.878, 11.293], [-12.063, -0.375, 11.293], [-12.785, 3.378, 11.293], [-1.661, 1.626, 11.293], [-2.384, 5.38, 11.293], [-4.262, 1.126, 11.293], [-4.984, 4.879, 11.293], [-6.862, 0.626, 11.293], [-7.584, 4.379, 11.293], [-8.523, 2.252, 9.866], [-9.246, 6.005, 9.866], [-11.124, 1.752, 9.866], [-11.846, 5.505, 9.866], [-0.722, 3.753, 9.866], [-1.445, 7.507, 9.866], [-3.323, 3.253, 9.866], [-4.045, 7.006, 9.866], [-5.923, 2.752, 9.866], [-6.645, 6.506, 9.866], [-7.584, 4.379, 8.421], [-6.862, 0.626, 8.421], [-10.185, 3.878, 8.421], [-9.462, 0.125, 8.421], [-12.785, 3.378, 8.421], [-12.063, -0.375, 8.421], [-2.384, 5.38, 8.421], [-1.661, 1.626, 8.421], [-4.984, 4.879, 8.421], [-4.262, 1.126, 8.421], [-6.645, 6.506, 7.069], [-5.923, 2.752, 7.069], [-9.246, 6.005, 7.069], [-8.523, 2.252, 7.069], [-11.846, 5.505, 7.069], [-11.124, 1.752, 7.069], [-14.446, 5.004, 7.069], [-13.724, 1.251, 7.069], [-4.045, 7.006, 7.069], [-3.323, 3.253, 7.069]]}}], "run_times": ["starting structure from the learned potential PET-MAD, 2 runs (158 to 168 atoms): 112 to 144 s each on 16 vCPUs (AMD EPYC, Intel Xeon).", "r²SCAN+rVV10 relaxation in our DFT code, 2 runs (158 to 168 atoms): 800 to 1,055 s each on 60 vCPUs (AMD EPYC).", "r²SCAN+rVV10 single point in our DFT code, 2 runs (158 to 168 atoms): 297 to 308 s each on 60 vCPUs (AMD EPYC).", "r²SCAN+rVV10 single points on the whole and its two parts in our DFT code, 2 runs (158 to 168 atoms): 244 to 584 s each on 60 vCPUs (AMD EPYC, Intel Xeon).", "single point in r²SCAN+rVV10, in our DFT code, 2 runs (60 to 70 atoms): 104 to 132 s each on 16 vCPUs (AMD EPYC, Intel Xeon)."]}